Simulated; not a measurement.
{"material": "amorphous Nb₀.₈Y₀.₂O₂.₃ on 4H-SiC", "family": "amorphous insulators on GaN and silicon carbide", "design": {"channel": "4H-SiC", "host": "Nb", "guest": "Y", "share": 0.2, "nitrogen": 0}, "what": "one periodic stack of amorphous Nb₀.₈Y₀.₂O₂.₃ and 4H-SiC(0001), with two interfaces", "formula": "Nb24Y6C120H24O81Si120", "method": "Quenched from the melt with the learned potential PET-MAD, and partly relaxed in r²SCAN with the channel's inner planes held. The barriers use this stack's line-up, HSE06 edges for the channel, and dielectric-dependent PBE0 edges for the vibrating glass. The channel is two mirrored halves, whose backs are capped with hydrogen and face each other across a gap.", "check_against_measurements": {"summary": "Barriers for holes were compared with 18 photoemission values from three groups, mostly of simple oxides on GaN. A change of insulator within one group's values was 0.63 eV off, against 1.03 eV for predicting no change, but among the metal oxides alone it was hardly better than predicting no change. Barriers for electrons failed the same check (1.6 eV off, no better than no change), and oxynitrides, the interface's own dipole and the other properties are unchecked.", "properties": {"barrier for holes": {"bar": "missed, with an error in a change of 0.63 eV, where 0.5 was allowed and predicting no change gives 1.03", "least_change_taken_as_resolved": "0.65 eV"}}, "failed": {"barrier for electrons": "an error in a change of 1.63 eV, against a bar of 0.50 and 1.60 for predicting no change"}}, "known_limit": "Against 12 measured cases on GaN and SiC, ten of this method's conduction edges were within about 0.8 eV, as often high as low. MgO's was about 3 eV too low, and that of an oxide of Al and Ti 1.5 eV too high. So a change in the barrier for electrons between insulators was no better than predicting none.", "caveats": ["By our own rule, a cell is partly crystallised if its cations' strongest Bragg peak is over half a perfect crystal's. Glassy ones have 0.15 to 0.4 of it, and some lie between.", "The hybrid's gaps of these glasses can miss those of real films by about 2 eV either way. Silica's is 9.9 eV against a measured 8.9 (Afanas'ev and Stesmans, 2000), and MgO's barriers on GaN are 2.3 eV for holes and 0.1 for electrons, against a measured 1.2 and 2.8 (Supardan and colleagues, 2019)."], "quench_ps": 14.1, "partly_crystallised": false, "strongest_bragg_peak_of_the_cations": 0.242, "barriers_ev": {"electrons": -0.949, "holes": 3.114}, "r2scan_gap_at_one_k_point_ev": 1.045, "largest_force_left_ev_angstrom": 0.806, "structure_from_learned_potential": {"lattice_angstrom": [[9.228, 5.328, 0.0], [-9.228, 5.328, 0.0], [0.0, 0.0, 48.692]], "sites_fractional": [["Si", 0.9994, 0.5054, 0.5635], ["Si", 0.1699, 0.8314, 0.5638], ["Si", 0.9979, 0.9994, 0.5628], ["Si", 0.1662, 0.3345, 0.5631], ["Si", 0.3275, 0.6624, 0.5619], ["Si", 0.3329, 0.1665, 0.5644], ["Si", 0.4977, 0.5015, 0.562], ["Si", 0.6642, 0.8335, 0.5617], ["Si", 0.4984, 0.9984, 0.5636], ["Si", 0.6657, 0.3319, 0.5637], ["Si", 0.8319, 0.6675, 0.5636], ["Si", 0.8294, 0.1641, 0.5624], ["C", 0.1653, 0.6666, 0.549], ["C", 0.3322, 0.0001, 0.5502], ["C", 0.1649, 0.1667, 0.5509], ["C", 0.3311, 0.4985, 0.5491], ["C", 0.4963, 0.8304, 0.55], ["C", 0.4986, 0.3338, 0.5504], ["C", 0.6653, 0.6672, 0.5497], ["C", 0.8326, 0.9994, 0.5491], ["C", 0.665, 0.1656, 0.55], ["C", 0.832, 0.5005, 0.5501], ["C", 0.0018, 0.8341, 0.5512], ["C", 0.9984, 0.3346, 0.5513], ["Si", 0.1664, 0.667, 0.5109], ["Si", 0.333, 0.0, 0.5117], ["Si", 0.1665, 0.1666, 0.5116], ["Si", 0.3329, 0.4996, 0.5108], ["Si", 0.4991, 0.8328, 0.5113], ["Si", 0.4997, 0.3331, 0.5116], ["Si", 0.6664, 0.6665, 0.5111], ["Si", 0.8333, 0.9999, 0.5108], ["Si", 0.6661, 0.1665, 0.5114], ["Si", 0.8331, 0.5, 0.5116], ["Si", 0.0007, 0.8335, 0.5118], ["Si", 0.9996, 0.3338, 0.5117], ["C", 0.1667, 0.5, 0.4983], ["C", 0.3333, 0.8333, 0.4983], ["C", 0.1667, 1.0, 0.4983], ["C", 0.3333, 0.3333, 0.4983], ["C", 0.5, 0.6667, 0.4983], ["C", 0.5, 0.1667, 0.4983], ["C", 0.6667, 0.5, 0.4983], ["C", 0.8333, 0.8333, 0.4983], ["C", 0.6667, 1.0, 0.4983], ["C", 0.8333, 0.3333, 0.4983], ["C", 0.0, 0.6667, 0.4983], ["C", 0.0, 0.1667, 0.4983], ["Si", 0.1667, 0.5, 0.4594], ["Si", 0.3333, 0.8333, 0.4594], ["Si", 0.1667, 1.0, 0.4594], ["Si", 0.3333, 0.3333, 0.4594], ["Si", 0.5, 0.6667, 0.4594], ["Si", 0.5, 0.1667, 0.4594], ["Si", 0.6667, 0.5, 0.4594], ["Si", 0.8333, 0.8333, 0.4594], ["Si", 0.6667, 1.0, 0.4594], ["Si", 0.8333, 0.3333, 0.4594], ["Si", 0.0, 0.6667, 0.4594], ["Si", 0.0, 0.1667, 0.4594], ["C", 0.1667, 0.6667, 0.4464], ["C", 0.3333, 0.0, 0.4464], ["C", 0.1667, 0.1667, 0.4464], ["C", 0.3333, 0.5, 0.4464], ["C", 0.5, 0.8333, 0.4464], ["C", 0.5, 0.3333, 0.4464], ["C", 0.6667, 0.6667, 0.4464], ["C", 0.8333, 0.0, 0.4464], ["C", 0.6667, 0.1667, 0.4464], ["C", 0.8333, 0.5, 0.4464], ["C", 0.0, 0.8333, 0.4464], ["C", 0.0, 0.3333, 0.4464], ["Si", 0.1667, 0.6667, 0.4077], ["Si", 0.3333, 0.0, 0.4077], ["Si", 0.1667, 0.1667, 0.4077], ["Si", 0.3333, 0.5, 0.4077], ["Si", 0.5, 0.8333, 0.4077], ["Si", 0.5, 0.3333, 0.4077], ["Si", 0.6667, 0.6667, 0.4077], ["Si", 0.8333, 0.0, 0.4077], ["Si", 0.6667, 0.1667, 0.4077], ["Si", 0.8333, 0.5, 0.4077], ["Si", 0.0, 0.8333, 0.4077], ["Si", 0.0, 0.3333, 0.4077], ["C", 1.0, 0.5, 0.3949], ["C", 0.1667, 0.8333, 0.3949], ["C", 0.0, 0.0, 0.3949], ["C", 0.1667, 0.3333, 0.3949], ["C", 0.3333, 0.6667, 0.3949], ["C", 0.3333, 0.1667, 0.3949], ["C", 0.5, 0.5, 0.3949], ["C", 0.6667, 0.8333, 0.3949], ["C", 0.5, 1.0, 0.3949], ["C", 0.6667, 0.3333, 0.3949], ["C", 0.8333, 0.6667, 0.3949], ["C", 0.8333, 0.1667, 0.3949], ["Si", 1.0, 0.5, 0.356], ["Si", 0.1667, 0.8333, 0.356], ["Si", 0.0, 0.0, 0.356], ["Si", 0.1667, 0.3333, 0.356], ["Si", 0.3333, 0.6667, 0.356], ["Si", 0.3333, 0.1667, 0.356], ["Si", 0.5, 0.5, 0.356], ["Si", 0.6667, 0.8333, 0.356], ["Si", 0.5, 1.0, 0.356], ["Si", 0.6667, 0.3333, 0.356], ["Si", 0.8333, 0.6667, 0.356], ["Si", 0.8333, 0.1667, 0.356], ["C", 0.1667, 0.6667, 0.343], ["C", 0.3333, 0.0, 0.343], ["C", 0.1667, 0.1667, 0.343], ["C", 0.3333, 0.5, 0.343], ["C", 0.5, 0.8333, 0.343], ["C", 0.5, 0.3333, 0.343], ["C", 0.6667, 0.6667, 0.343], ["C", 0.8333, 0.0, 0.343], ["C", 0.6667, 0.1667, 0.343], ["C", 0.8333, 0.5, 0.343], ["C", 0.0, 0.8333, 0.343], ["C", 0.0, 0.3333, 0.343], ["H", 0.1667, 0.6667, 0.321], ["H", 0.3333, 0.0, 0.321], ["H", 0.1667, 0.1667, 0.321], ["H", 0.3333, 0.5, 0.321], ["H", 0.5, 0.8333, 0.321], ["H", 0.5, 0.3333, 0.321], ["H", 0.6667, 0.6667, 0.321], ["H", 0.8333, 0.0, 0.321], ["H", 0.6667, 0.1667, 0.321], ["H", 0.8333, 0.5, 0.321], ["H", 0.0, 0.8333, 0.321], ["H", 0.0, 0.3333, 0.321], ["Si", 0.0003, 0.5001, 0.0004], ["Si", 0.1689, 0.8386, 0.9999], ["Si", 0.9988, 0.0014, 0.0003], ["Si", 0.1682, 0.3377, 0.0003], ["Si", 0.3343, 0.6699, 0.9988], ["Si", 0.3339, 0.1718, 0.0018], ["Si", 0.5014, 0.5043, 0.9972], ["Si", 0.6668, 0.8351, 0.9991], ["Si", 0.4994, 0.004, 0.9993], ["Si", 0.6743, 0.3443, 0.9965], ["Si", 0.8367, 0.6718, 0.9998], ["Si", 0.8321, 0.1691, 0.0011], ["C", 0.1672, 0.6696, 0.0122], ["C", 0.3348, 0.004, 0.0136], ["C", 0.1654, 0.1697, 0.0129], ["C", 0.3344, 0.5025, 0.0123], ["C", 0.5017, 0.8377, 0.0121], ["C", 0.5035, 0.3388, 0.0115], ["C", 0.6671, 0.6696, 0.0121], ["C", 0.8319, 0.0013, 0.0128], ["C", 0.6661, 0.1714, 0.0117], ["C", 0.8366, 0.5046, 0.0131], ["C", 0.0029, 0.8383, 0.0132], ["C", 0.0005, 0.3343, 0.0136], ["Si", 0.1665, 0.6672, 0.0512], ["Si", 0.3338, 0.0005, 0.0519], ["Si", 0.1663, 0.1672, 0.0518], ["Si", 0.3339, 0.5005, 0.0511], ["Si", 0.5005, 0.8341, 0.0511], ["Si", 0.5017, 0.3351, 0.0508], ["Si", 0.6662, 0.6668, 0.051], ["Si", 0.8326, 0.9996, 0.0517], ["Si", 0.6662, 0.1679, 0.051], ["Si", 0.8335, 0.5005, 0.0513], ["Si", 0.0005, 0.8339, 0.0516], ["Si", 0.0002, 0.3337, 0.052], ["C", 0.1667, 0.5, 0.0645], ["C", 0.3333, 0.8333, 0.0645], ["C", 0.1667, 1.0, 0.0645], ["C", 0.3333, 0.3333, 0.0645], ["C", 0.5, 0.6667, 0.0645], ["C", 0.5, 0.1667, 0.0645], ["C", 0.6667, 0.5, 0.0645], ["C", 0.8333, 0.8333, 0.0645], ["C", 0.6667, 1.0, 0.0645], ["C", 0.8333, 0.3333, 0.0645], ["C", 0.0, 0.6667, 0.0645], ["C", 0.0, 0.1667, 0.0645], ["Si", 0.1667, 0.5, 0.1034], ["Si", 0.3333, 0.8333, 0.1034], ["Si", 0.1667, 1.0, 0.1034], ["Si", 0.3333, 0.3333, 0.1034], ["Si", 0.5, 0.6667, 0.1034], ["Si", 0.5, 0.1667, 0.1034], ["Si", 0.6667, 0.5, 0.1034], ["Si", 0.8333, 0.8333, 0.1034], ["Si", 0.6667, 1.0, 0.1034], ["Si", 0.8333, 0.3333, 0.1034], ["Si", 0.0, 0.6667, 0.1034], ["Si", 0.0, 0.1667, 0.1034], ["C", 0.1667, 0.6667, 0.1164], ["C", 0.3333, 0.0, 0.1164], ["C", 0.1667, 0.1667, 0.1164], ["C", 0.3333, 0.5, 0.1164], ["C", 0.5, 0.8333, 0.1164], ["C", 0.5, 0.3333, 0.1164], ["C", 0.6667, 0.6667, 0.1164], ["C", 0.8333, 0.0, 0.1164], ["C", 0.6667, 0.1667, 0.1164], ["C", 0.8333, 0.5, 0.1164], ["C", 0.0, 0.8333, 0.1164], ["C", 0.0, 0.3333, 0.1164], ["Si", 0.1667, 0.6667, 0.1551], ["Si", 0.3333, 0.0, 0.1551], ["Si", 0.1667, 0.1667, 0.1551], ["Si", 0.3333, 0.5, 0.1551], ["Si", 0.5, 0.8333, 0.1551], ["Si", 0.5, 0.3333, 0.1551], ["Si", 0.6667, 0.6667, 0.1551], ["Si", 0.8333, 0.0, 0.1551], ["Si", 0.6667, 0.1667, 0.1551], ["Si", 0.8333, 0.5, 0.1551], ["Si", 0.0, 0.8333, 0.1551], ["Si", 0.0, 0.3333, 0.1551], ["C", 1.0, 0.5, 0.1679], ["C", 0.1667, 0.8333, 0.1679], ["C", 0.0, 0.0, 0.1679], ["C", 0.1667, 0.3333, 0.1679], ["C", 0.3333, 0.6667, 0.1679], ["C", 0.3333, 0.1667, 0.1679], ["C", 0.5, 0.5, 0.1679], ["C", 0.6667, 0.8333, 0.1679], ["C", 0.5, 1.0, 0.1679], ["C", 0.6667, 0.3333, 0.1679], ["C", 0.8333, 0.6667, 0.1679], ["C", 0.8333, 0.1667, 0.1679], ["Si", 1.0, 0.5, 0.2068], ["Si", 0.1667, 0.8333, 0.2068], ["Si", 0.0, 0.0, 0.2068], ["Si", 0.1667, 0.3333, 0.2068], ["Si", 0.3333, 0.6667, 0.2068], ["Si", 0.3333, 0.1667, 0.2068], ["Si", 0.5, 0.5, 0.2068], ["Si", 0.6667, 0.8333, 0.2068], ["Si", 0.5, 1.0, 0.2068], ["Si", 0.6667, 0.3333, 0.2068], ["Si", 0.8333, 0.6667, 0.2068], ["Si", 0.8333, 0.1667, 0.2068], ["C", 0.1667, 0.6667, 0.2198], ["C", 0.3333, 0.0, 0.2198], ["C", 0.1667, 0.1667, 0.2198], ["C", 0.3333, 0.5, 0.2198], ["C", 0.5, 0.8333, 0.2198], ["C", 0.5, 0.3333, 0.2198], ["C", 0.6667, 0.6667, 0.2198], ["C", 0.8333, 0.0, 0.2198], ["C", 0.6667, 0.1667, 0.2198], ["C", 0.8333, 0.5, 0.2198], ["C", 0.0, 0.8333, 0.2198], ["C", 0.0, 0.3333, 0.2198], ["H", 0.1667, 0.6667, 0.2418], ["H", 0.3333, 0.0, 0.2418], ["H", 0.1667, 0.1667, 0.2418], ["H", 0.3333, 0.5, 0.2418], ["H", 0.5, 0.8333, 0.2418], ["H", 0.5, 0.3333, 0.2418], ["H", 0.6667, 0.6667, 0.2418], ["H", 0.8333, 0.0, 0.2418], ["H", 0.6667, 0.1667, 0.2418], ["H", 0.8333, 0.5, 0.2418], ["H", 0.0, 0.8333, 0.2418], ["H", 0.0, 0.3333, 0.2418], ["O", 0.0508, 0.6906, 0.9006], ["Nb", 0.5347, 0.3634, 0.9029], ["O", 0.3187, 0.6187, 0.6424], ["O", 0.5487, 0.043, 0.7772], ["O", 0.6731, 0.8408, 0.9644], ["O", 0.5621, 0.9143, 0.8396], ["O", 0.9586, 0.4417, 0.859], ["O", 0.0424, 0.4797, 0.6469], ["O", 0.9828, 0.9976, 0.9665], ["O", 0.5396, 0.3024, 0.6839], ["O", 0.2197, 0.2369, 0.8477], ["Nb", 0.9955, 0.3055, 0.9442], ["O", 0.1043, 0.4835, 0.7028], ["Y", 0.18, 0.9075, 0.6904], ["O", 0.2187, 0.4607, 0.8687], ["O", 0.1823, 0.4194, 0.797], ["Nb", 0.589, 0.969, 0.8787], ["O", 0.1158, 0.2285, 0.7533], ["O", 0.4859, 0.3211, 0.8663], ["O", 0.8266, 0.3109, 0.6844], ["O", 0.4988, 0.5135, 0.9641], ["O", 0.721, 0.2636, 0.7368], ["Nb", 0.357, 0.4106, 0.8591], ["O", 0.3369, 0.9914, 0.8195], ["O", 0.564, 0.845, 0.7495], ["O", 0.5744, 0.5828, 0.7722], ["O", 0.3055, 0.6359, 0.5955], ["Nb", 0.9913, 0.304, 0.7861], ["O", 0.3287, 0.5121, 0.7505], ["O", 0.9946, 0.4219, 0.9155], ["Nb", 0.3688, 0.2992, 0.6736], ["O", 0.217, 0.9732, 0.9149], ["O", 0.2227, 0.7264, 0.862], ["O", 0.8556, 0.8226, 0.9178], ["O", 0.4352, 0.4732, 0.9005], ["O", 0.1826, 0.3481, 0.5971], ["O", 0.9592, 0.8709, 0.6869], ["O", 0.4662, 0.4419, 0.6453], ["O", 0.998, 0.4785, 0.9667], ["O", 0.3297, 0.1621, 0.5975], ["Nb", 0.1417, 0.567, 0.8874], ["O", 0.9792, 0.9989, 0.5976], ["O", 0.543, 0.0745, 0.6535], ["O", 0.7257, 0.4799, 0.9043], ["O", 0.1842, 0.8195, 0.5975], ["Nb", 0.1879, 0.8625, 0.8818], ["O", 0.2006, 0.3375, 0.6531], ["O", 0.6748, 0.8491, 0.5956], ["O", 0.1363, 0.9831, 0.7311], ["O", 0.8987, 0.5837, 0.7184], ["Nb", 0.1785, 0.387, 0.7265], ["Nb", 0.0061, 0.3036, 0.6679], ["O", 0.1095, 0.9273, 0.8568], ["Y", 0.6761, 0.4991, 0.6215], ["Nb", 0.6273, 0.7182, 0.7432], ["O", 0.9461, 0.1398, 0.9217], ["Nb", 0.0161, 0.0176, 0.7512], ["O", 0.7489, 0.1521, 0.8731], ["O", 0.4376, 0.5188, 0.8261], ["O", 0.3193, 0.361, 0.7055], ["O", 0.8372, 0.1728, 0.9668], ["Nb", 0.7755, 0.7494, 0.6767], ["O", 0.8957, 0.1416, 0.6471], ["O", 0.0141, 0.5316, 0.5967], ["Nb", 0.8412, 0.9464, 0.9383], ["O", 0.6661, 0.3342, 0.5967], ["O", 0.6721, 0.0375, 0.7082], ["O", 0.2687, 0.104, 0.6639], ["O", 0.0309, 0.2215, 0.7003], ["O", 0.3442, 0.2743, 0.7911], ["O", 0.7794, 0.6005, 0.6606], ["O", 0.4953, 0.9924, 0.5963], ["O", 0.8242, 0.8485, 0.7442], ["O", 0.6995, 0.37, 0.9641], ["Nb", 0.6761, 0.0691, 0.7463], ["O", 0.8912, 0.3812, 0.8019], ["O", 0.6228, 0.6723, 0.7054], ["O", 0.3422, 0.6747, 0.9661], ["O", 0.4783, 0.1948, 0.9229], ["O", 0.4229, 0.9734, 0.8841], ["Y", 0.4736, 0.6581, 0.9361], ["O", 0.195, 0.798, 0.65], ["Nb", 0.9002, 0.422, 0.7185], ["Y", 0.8796, 0.5579, 0.938], ["O", 0.2916, 0.644, 0.9108], ["O", 0.4913, 0.5113, 0.5962], ["O", 0.6282, 0.8815, 0.9079], ["O", 0.4831, 0.0071, 0.9651], ["O", 0.8239, 0.1427, 0.596], ["Nb", 0.3371, 0.032, 0.9461], ["O", 0.8471, 0.1106, 0.7641], ["O", 0.0132, 0.4018, 0.75], ["O", 0.822, 0.669, 0.5964], ["O", 0.8505, 0.6851, 0.9671], ["O", 0.0365, 0.9802, 0.7864], ["Nb", 0.8458, 0.2812, 0.8405], ["O", 0.6425, 0.213, 0.8283], ["O", 0.1868, 0.8619, 0.9664], ["O", 0.7466, 0.849, 0.6478], ["O", 0.4101, 0.0208, 0.7046], ["Nb", 0.518, 0.0301, 0.8151], ["Y", 0.3525, 0.012, 0.6234], ["Nb", 0.3787, 0.4541, 0.7885], ["O", 0.3167, 0.1635, 0.9677], ["Nb", 0.1602, 0.6443, 0.6251], ["O", 0.1555, 0.3358, 0.9656], ["Y", 0.1849, 0.0683, 0.8202], ["Nb", 0.8263, 0.9936, 0.6174], ["O", 0.9351, 0.1902, 0.822], ["Nb", 0.5837, 0.1382, 0.6877], ["Nb", 0.3268, 0.4754, 0.6226]]}, "structure_after_r2scan": {"lattice_angstrom": [[9.228, 5.328, 0.0], [-9.228, 5.328, 0.0], [0.0, 0.0, 48.692]], "sites_fractional": [["Si", 0.0001, 0.5034, 0.5632], ["Si", 0.1699, 0.8295, 0.5636], ["Si", 0.9991, 0.9985, 0.5623], ["Si", 0.167, 0.3331, 0.5626], ["Si", 0.3291, 0.6618, 0.5616], ["Si", 0.3331, 0.1653, 0.5643], ["Si", 0.4994, 0.5002, 0.5618], ["Si", 0.6649, 0.8321, 0.5618], ["Si", 0.4998, 0.9982, 0.5633], ["Si", 0.6666, 0.331, 0.5636], ["Si", 0.8328, 0.6665, 0.5633], ["Si", 0.8304, 0.1632, 0.562], ["C", 0.166, 0.6651, 0.5491], ["C", 0.3327, 0.999, 0.5503], ["C", 0.1658, 0.1658, 0.5507], ["C", 0.3325, 0.4977, 0.5492], ["C", 0.4975, 0.83, 0.5501], ["C", 0.4994, 0.3326, 0.5505], ["C", 0.6662, 0.6665, 0.5498], ["C", 0.833, 0.9979, 0.549], ["C", 0.666, 0.1652, 0.5499], ["C", 0.8329, 0.4995, 0.5503], ["C", 0.0024, 0.8329, 0.5511], ["C", 0.9993, 0.3336, 0.5512], ["Si", 0.1664, 0.6667, 0.5108], ["Si", 0.3331, 0.9998, 0.5116], ["Si", 0.1666, 0.1664, 0.5114], ["Si", 0.3332, 0.4995, 0.5107], ["Si", 0.4993, 0.8326, 0.5112], ["Si", 0.4999, 0.3329, 0.5115], ["Si", 0.6665, 0.6664, 0.511], ["Si", 0.8332, 0.9995, 0.5107], ["Si", 0.6663, 0.1665, 0.5113], ["Si", 0.8332, 0.4998, 0.5115], ["Si", 0.0008, 0.8332, 0.5116], ["Si", 0.9997, 0.3336, 0.5115], ["C", 0.1667, 0.5, 0.4983], ["C", 0.3333, 0.8333, 0.4983], ["C", 0.1667, 1.0, 0.4983], ["C", 0.3333, 0.3333, 0.4983], ["C", 0.5, 0.6667, 0.4983], ["C", 0.5, 0.1667, 0.4983], ["C", 0.6667, 0.5, 0.4983], ["C", 0.8333, 0.8333, 0.4983], ["C", 0.6667, 1.0, 0.4983], ["C", 0.8333, 0.3333, 0.4983], ["C", 0.0, 0.6667, 0.4983], ["C", 0.0, 0.1667, 0.4983], ["Si", 0.1667, 0.5, 0.4594], ["Si", 0.3333, 0.8333, 0.4594], ["Si", 0.1667, 1.0, 0.4594], ["Si", 0.3333, 0.3333, 0.4594], ["Si", 0.5, 0.6667, 0.4594], ["Si", 0.5, 0.1667, 0.4594], ["Si", 0.6667, 0.5, 0.4594], ["Si", 0.8333, 0.8333, 0.4594], ["Si", 0.6667, 1.0, 0.4594], ["Si", 0.8333, 0.3333, 0.4594], ["Si", 0.0, 0.6667, 0.4594], ["Si", 0.0, 0.1667, 0.4594], ["C", 0.1667, 0.6667, 0.4464], ["C", 0.3333, 0.0, 0.4464], ["C", 0.1667, 0.1667, 0.4464], ["C", 0.3333, 0.5, 0.4464], ["C", 0.5, 0.8333, 0.4464], ["C", 0.5, 0.3333, 0.4464], ["C", 0.6667, 0.6667, 0.4464], ["C", 0.8333, 0.0, 0.4464], ["C", 0.6667, 0.1667, 0.4464], ["C", 0.8333, 0.5, 0.4464], ["C", 0.0, 0.8333, 0.4464], ["C", 0.0, 0.3333, 0.4464], ["Si", 0.1667, 0.6667, 0.4077], ["Si", 0.3333, 0.0, 0.4077], ["Si", 0.1667, 0.1667, 0.4077], ["Si", 0.3333, 0.5, 0.4077], ["Si", 0.5, 0.8333, 0.4077], ["Si", 0.5, 0.3333, 0.4077], ["Si", 0.6667, 0.6667, 0.4077], ["Si", 0.8333, 0.0, 0.4077], ["Si", 0.6667, 0.1667, 0.4077], ["Si", 0.8333, 0.5, 0.4077], ["Si", 0.0, 0.8333, 0.4077], ["Si", 0.0, 0.3333, 0.4077], ["C", 1.0, 0.5, 0.3949], ["C", 0.1667, 0.8333, 0.3949], ["C", 0.0, 0.0, 0.3949], ["C", 0.1667, 0.3333, 0.3949], ["C", 0.3333, 0.6667, 0.3949], ["C", 0.3333, 0.1667, 0.3949], ["C", 0.5, 0.5, 0.3949], ["C", 0.6667, 0.8333, 0.3949], ["C", 0.5, 1.0, 0.3949], ["C", 0.6667, 0.3333, 0.3949], ["C", 0.8333, 0.6667, 0.3949], ["C", 0.8333, 0.1667, 0.3949], ["Si", 1.0, 0.5, 0.356], ["Si", 0.1667, 0.8333, 0.356], ["Si", 0.0, 0.0, 0.356], ["Si", 0.1667, 0.3333, 0.356], ["Si", 0.3333, 0.6667, 0.356], ["Si", 0.3333, 0.1667, 0.356], ["Si", 0.5, 0.5, 0.356], ["Si", 0.6667, 0.8333, 0.356], ["Si", 0.5, 1.0, 0.356], ["Si", 0.6667, 0.3333, 0.356], ["Si", 0.8333, 0.6667, 0.356], ["Si", 0.8333, 0.1667, 0.356], ["C", 0.1667, 0.6667, 0.343], ["C", 0.3333, 0.0, 0.343], ["C", 0.1667, 0.1667, 0.343], ["C", 0.3333, 0.5, 0.343], ["C", 0.5, 0.8333, 0.343], ["C", 0.5, 0.3333, 0.343], ["C", 0.6667, 0.6667, 0.343], ["C", 0.8333, 0.0, 0.343], ["C", 0.6667, 0.1667, 0.343], ["C", 0.8333, 0.5, 0.343], ["C", 0.0, 0.8333, 0.343], ["C", 0.0, 0.3333, 0.343], ["H", 0.1667, 0.6667, 0.321], ["H", 0.3333, 0.0, 0.321], ["H", 0.1667, 0.1667, 0.321], ["H", 0.3333, 0.5, 0.321], ["H", 0.5, 0.8333, 0.321], ["H", 0.5, 0.3333, 0.321], ["H", 0.6667, 0.6667, 0.321], ["H", 0.8333, 0.0, 0.321], ["H", 0.6667, 0.1667, 0.321], ["H", 0.8333, 0.5, 0.321], ["H", 0.0, 0.8333, 0.321], ["H", 0.0, 0.3333, 0.321], ["Si", 0.0015, 0.5011, 0.0008], ["Si", 0.17, 0.8382, 0.0006], ["Si", 0.0036, 0.002, 0.0013], ["Si", 0.1708, 0.3394, 0.0006], ["Si", 0.3361, 0.6709, 0.999], ["Si", 0.3357, 0.172, 0.0021], ["Si", 0.503, 0.5047, 0.9979], ["Si", 0.669, 0.8378, 0.9991], ["Si", 0.5014, 0.0043, 0.9999], ["Si", 0.6731, 0.3417, 0.9975], ["Si", 0.8379, 0.6724, 0.9997], ["Si", 0.8371, 0.1712, 0.0011], ["C", 0.1686, 0.6696, 0.0122], ["C", 0.3364, 0.0045, 0.0138], ["C", 0.1684, 0.1712, 0.0131], ["C", 0.3368, 0.5043, 0.0125], ["C", 0.503, 0.8382, 0.0121], ["C", 0.5043, 0.3385, 0.0118], ["C", 0.6689, 0.671, 0.0119], ["C", 0.8356, 0.0029, 0.0128], ["C", 0.6693, 0.1712, 0.0116], ["C", 0.8367, 0.5044, 0.0129], ["C", 0.0039, 0.8372, 0.0135], ["C", 0.003, 0.3361, 0.0136], ["Si", 0.1667, 0.667, 0.0514], ["Si", 0.334, 0.0006, 0.0521], ["Si", 0.1668, 0.1676, 0.052], ["Si", 0.3341, 0.5008, 0.0513], ["Si", 0.5007, 0.834, 0.0513], ["Si", 0.5015, 0.3349, 0.0511], ["Si", 0.6666, 0.6672, 0.051], ["Si", 0.8331, 0.9998, 0.0517], ["Si", 0.6668, 0.1676, 0.0512], ["Si", 0.8336, 0.5006, 0.0514], ["Si", 0.0005, 0.8335, 0.0519], ["Si", 0.0004, 0.3338, 0.0521], ["C", 0.1667, 0.5, 0.0645], ["C", 0.3333, 0.8333, 0.0645], ["C", 0.1667, 1.0, 0.0645], ["C", 0.3333, 0.3333, 0.0645], ["C", 0.5, 0.6667, 0.0645], ["C", 0.5, 0.1667, 0.0645], ["C", 0.6667, 0.5, 0.0645], ["C", 0.8333, 0.8333, 0.0645], ["C", 0.6667, 1.0, 0.0645], ["C", 0.8333, 0.3333, 0.0645], ["C", 0.0, 0.6667, 0.0645], ["C", 0.0, 0.1667, 0.0645], ["Si", 0.1667, 0.5, 0.1034], ["Si", 0.3333, 0.8333, 0.1034], ["Si", 0.1667, 1.0, 0.1034], ["Si", 0.3333, 0.3333, 0.1034], ["Si", 0.5, 0.6667, 0.1034], ["Si", 0.5, 0.1667, 0.1034], ["Si", 0.6667, 0.5, 0.1034], ["Si", 0.8333, 0.8333, 0.1034], ["Si", 0.6667, 1.0, 0.1034], ["Si", 0.8333, 0.3333, 0.1034], ["Si", 0.0, 0.6667, 0.1034], ["Si", 0.0, 0.1667, 0.1034], ["C", 0.1667, 0.6667, 0.1164], ["C", 0.3333, 0.0, 0.1164], ["C", 0.1667, 0.1667, 0.1164], ["C", 0.3333, 0.5, 0.1164], ["C", 0.5, 0.8333, 0.1164], ["C", 0.5, 0.3333, 0.1164], ["C", 0.6667, 0.6667, 0.1164], ["C", 0.8333, 0.0, 0.1164], ["C", 0.6667, 0.1667, 0.1164], ["C", 0.8333, 0.5, 0.1164], ["C", 0.0, 0.8333, 0.1164], ["C", 0.0, 0.3333, 0.1164], ["Si", 0.1667, 0.6667, 0.1551], ["Si", 0.3333, 0.0, 0.1551], ["Si", 0.1667, 0.1667, 0.1551], ["Si", 0.3333, 0.5, 0.1551], ["Si", 0.5, 0.8333, 0.1551], ["Si", 0.5, 0.3333, 0.1551], ["Si", 0.6667, 0.6667, 0.1551], ["Si", 0.8333, 0.0, 0.1551], ["Si", 0.6667, 0.1667, 0.1551], ["Si", 0.8333, 0.5, 0.1551], ["Si", 0.0, 0.8333, 0.1551], ["Si", 0.0, 0.3333, 0.1551], ["C", 1.0, 0.5, 0.1679], ["C", 0.1667, 0.8333, 0.1679], ["C", 0.0, 0.0, 0.1679], ["C", 0.1667, 0.3333, 0.1679], ["C", 0.3333, 0.6667, 0.1679], ["C", 0.3333, 0.1667, 0.1679], ["C", 0.5, 0.5, 0.1679], ["C", 0.6667, 0.8333, 0.1679], ["C", 0.5, 1.0, 0.1679], ["C", 0.6667, 0.3333, 0.1679], ["C", 0.8333, 0.6667, 0.1679], ["C", 0.8333, 0.1667, 0.1679], ["Si", 1.0, 0.5, 0.2068], ["Si", 0.1667, 0.8333, 0.2068], ["Si", 0.0, 0.0, 0.2068], ["Si", 0.1667, 0.3333, 0.2068], ["Si", 0.3333, 0.6667, 0.2068], ["Si", 0.3333, 0.1667, 0.2068], ["Si", 0.5, 0.5, 0.2068], ["Si", 0.6667, 0.8333, 0.2068], ["Si", 0.5, 1.0, 0.2068], ["Si", 0.6667, 0.3333, 0.2068], ["Si", 0.8333, 0.6667, 0.2068], ["Si", 0.8333, 0.1667, 0.2068], ["C", 0.1667, 0.6667, 0.2198], ["C", 0.3333, 0.0, 0.2198], ["C", 0.1667, 0.1667, 0.2198], ["C", 0.3333, 0.5, 0.2198], ["C", 0.5, 0.8333, 0.2198], ["C", 0.5, 0.3333, 0.2198], ["C", 0.6667, 0.6667, 0.2198], ["C", 0.8333, 0.0, 0.2198], ["C", 0.6667, 0.1667, 0.2198], ["C", 0.8333, 0.5, 0.2198], ["C", 0.0, 0.8333, 0.2198], ["C", 0.0, 0.3333, 0.2198], ["H", 0.1667, 0.6667, 0.2418], ["H", 0.3333, 0.0, 0.2418], ["H", 0.1667, 0.1667, 0.2418], ["H", 0.3333, 0.5, 0.2418], ["H", 0.5, 0.8333, 0.2418], ["H", 0.5, 0.3333, 0.2418], ["H", 0.6667, 0.6667, 0.2418], ["H", 0.8333, 0.0, 0.2418], ["H", 0.6667, 0.1667, 0.2418], ["H", 0.8333, 0.5, 0.2418], ["H", 0.0, 0.8333, 0.2418], ["H", 0.0, 0.3333, 0.2418], ["O", 0.0307, 0.66, 0.8986], ["Nb", 0.5189, 0.3436, 0.8998], ["O", 0.3245, 0.6061, 0.6422], ["O", 0.4946, 0.9851, 0.7708], ["O", 0.6786, 0.8525, 0.9644], ["O", 0.4957, 0.8559, 0.832], ["O", 0.9429, 0.3665, 0.8623], ["O", 0.0509, 0.4759, 0.6474], ["O", 0.0027, 0.9978, 0.9673], ["O", 0.5457, 0.2865, 0.6843], ["O", 0.196, 0.2182, 0.8522], ["Nb", 0.008, 0.3224, 0.9438], ["O", 0.0933, 0.4482, 0.7044], ["Y", 0.2097, 0.8929, 0.6909], ["O", 0.2278, 0.4782, 0.8644], ["O", 0.1539, 0.3218, 0.7965], ["Nb", 0.5117, 0.899, 0.872], ["O", 0.0858, 0.15, 0.7458], ["O", 0.4837, 0.317, 0.8626], ["O", 0.8237, 0.2922, 0.6848], ["O", 0.5008, 0.5112, 0.9646], ["O", 0.7057, 0.2285, 0.7359], ["Nb", 0.3414, 0.397, 0.8581], ["O", 0.3157, 0.9787, 0.8179], ["O", 0.5663, 0.802, 0.7459], ["O", 0.5546, 0.5277, 0.7668], ["O", 0.3087, 0.635, 0.5955], ["Nb", 0.9618, 0.2424, 0.7866], ["O", 0.2906, 0.4471, 0.7527], ["O", 0.9421, 0.3966, 0.9152], ["Nb", 0.3783, 0.2865, 0.6737], ["O", 0.2046, 0.9475, 0.9161], ["O", 0.2455, 0.717, 0.8703], ["O", 0.8412, 0.8441, 0.9171], ["O", 0.4072, 0.4402, 0.8991], ["O", 0.1836, 0.3457, 0.5968], ["O", 0.9845, 0.8626, 0.6933], ["O", 0.4699, 0.4269, 0.6451], ["O", 0.9971, 0.4792, 0.9667], ["O", 0.3289, 0.1602, 0.5975], ["Nb", 0.1061, 0.5262, 0.888], ["O", 0.9833, 0.9986, 0.5972], ["O", 0.5399, 0.058, 0.6533], ["O", 0.7037, 0.478, 0.9044], ["O", 0.1848, 0.8153, 0.5975], ["Nb", 0.1748, 0.8449, 0.8835], ["O", 0.2032, 0.3232, 0.6524], ["O", 0.6752, 0.8453, 0.5961], ["O", 0.166, 0.9162, 0.7356], ["O", 0.8841, 0.5454, 0.7233], ["Nb", 0.157, 0.3333, 0.7252], ["Nb", 0.015, 0.2973, 0.6658], ["O", 0.0954, 0.9017, 0.8571], ["Y", 0.6851, 0.4991, 0.6215], ["Nb", 0.6347, 0.6788, 0.741], ["O", 0.9622, 0.153, 0.9229], ["Nb", 0.0313, 0.9519, 0.7494], ["O", 0.7033, 0.0657, 0.8689], ["O", 0.4206, 0.4876, 0.8225], ["O", 0.321, 0.3414, 0.7055], ["O", 0.8534, 0.1755, 0.9667], ["Nb", 0.808, 0.7515, 0.6769], ["O", 0.8885, 0.1414, 0.6456], ["O", 0.0164, 0.5277, 0.5968], ["Nb", 0.8573, 0.9656, 0.942], ["O", 0.6673, 0.3328, 0.5968], ["O", 0.6818, 0.0144, 0.7062], ["O", 0.2767, 0.0904, 0.665], ["O", 0.0321, 0.1937, 0.696], ["O", 0.3456, 0.2303, 0.7913], ["O", 0.8125, 0.6068, 0.6595], ["O", 0.4982, 0.9922, 0.5961], ["O", 0.8294, 0.7978, 0.747], ["O", 0.6913, 0.3592, 0.9647], ["Nb", 0.6433, 0.0246, 0.7435], ["O", 0.8917, 0.3381, 0.8055], ["O", 0.6446, 0.6554, 0.7029], ["O", 0.3439, 0.6782, 0.9661], ["O", 0.4653, 0.1773, 0.9205], ["O", 0.4005, 0.9801, 0.8796], ["Y", 0.445, 0.6243, 0.9358], ["O", 0.2088, 0.7909, 0.6497], ["Nb", 0.8883, 0.3861, 0.7207], ["Y", 0.8536, 0.5346, 0.9391], ["O", 0.216, 0.532, 0.9169], ["O", 0.4959, 0.5093, 0.5964], ["O", 0.527, 0.7962, 0.8997], ["O", 0.4852, 0.0084, 0.9656], ["O", 0.8275, 0.1414, 0.5956], ["Nb", 0.3373, 0.0264, 0.9473], ["O", 0.7989, 0.069, 0.7664], ["O", 0.9948, 0.3427, 0.7507], ["O", 0.8246, 0.668, 0.5963], ["O", 0.8517, 0.683, 0.9669], ["O", 0.0407, 0.947, 0.7862], ["Nb", 0.8201, 0.2099, 0.842], ["O", 0.634, 0.1649, 0.8237], ["O", 0.1884, 0.8599, 0.967], ["O", 0.7839, 0.8558, 0.6487], ["O", 0.4366, 0.0091, 0.7075], ["Nb", 0.484, 0.9941, 0.8093], ["Y", 0.3529, 0.0079, 0.6223], ["Nb", 0.3676, 0.4047, 0.787], ["O", 0.3224, 0.163, 0.9678], ["Nb", 0.1667, 0.6389, 0.6238], ["O", 0.1647, 0.344, 0.9662], ["Y", 0.1614, 0.0527, 0.8226], ["Nb", 0.8294, 0.9911, 0.6164], ["O", 0.9028, 0.1189, 0.8221], ["Nb", 0.6003, 0.1271, 0.6865], ["Nb", 0.3303, 0.4641, 0.622]]}, "definitions": "The barrier for holes is the channel's valence edge less the insulator's, and that for electrons is the insulator's conduction edge less the channel's. By our own rule, the glass's valence edge passes over one filled level for every 20 anions, which in oxides usually puts it 0.2 to 0.7 eV under the highest, and with nitrogen can put it further. Its conduction edge passes over up to as many empty levels that are spread over fewer than ten atoms.", "run_times": ["r²SCAN and HSE06 on the channel's crystal (8 atoms): 8 s on 16 vCPUs (Intel Xeon).", "melt, quench and vibrations of the glass with PET-MAD, 6 runs (99 atoms): 2,454 to 2,585 s each on 4 vCPUs (AMD EPYC).", "r²SCAN relaxation of the glass in the DFT code, 6 runs (99 atoms): 217 to 1,347 s each on 16 vCPUs (AMD EPYC, Intel Xeon).", "levels of the glass in the DFT code, once with HSE06 and twice with dielectric-dependent PBE0, 6 runs (99 atoms): 314 to 1,065 s each on 16 vCPUs (AMD EPYC, Intel Xeon).", "melt and quench of the insulator on the channel with PET-MAD, 10 runs (279 atoms): 1,115 to 1,796 s each on 16 vCPUs (AMD EPYC).", "r²SCAN relaxation of the stack in the DFT code, 10 runs (375 atoms): 280 to 901 s each on 16 vCPUs (Intel Xeon)."]}